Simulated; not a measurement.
{"material": "amorphous Ge₄₂Te₅₈", "family": "infrared chalcogenide glasses", "design": {"base": "Te", "second": "Ge", "second_percent": 42, "third": null, "third_percent": 0, "fourth": null, "fourth_percent": 0}, "nominal_atomic_percent": {"Ge": 42.0, "Te": 58.0}, "method": "One cell of this glass, which learned potentials quenched from the melt and DFT then relaxed. One cell's values scatter about the glass's. The melts were cooled under a load, which was chosen to bring six trial glasses near their measured densities. So fast a quench leaves more disorder than a real glass has, and the composition may really crystallise or unmix. VASP then calculated the cells in r²SCAN+rVV10 at one k-point, without spin. A learned potential proposes how the ions follow a strain or a field, and directions in which it slides are pinned. That can leave one cell's modulus a fifth too high. The moduli are Voigt's averages, an upper bound. Neighbours are counted within 0.4 Å of the sum of their covalent radii but not across four-membered rings, and their means are over the atoms. The mean bond length averages each kind of bond's median. The formation energy is from the elements' crystals and molecules, with no correction. The electrons' responses are plain r²SCAN's. The spectrum is of independent electrons on a finer mesh, with the empty bands raised by HSE06's shift. Tauc's line is fitted where α is 100,000 to 400,000 per cm. The index is at 1550 nm, from that spectrum alone. The index leaves out the defects' absorption, below the Tauc gap or under 0.25 eV in r²SCAN. A nearly gapless cell's index can be a fifth from the others'.", "check_against_measurements": {"summary": "Against measurements on chalcogenide films and glasses, this method's mean error, and its root-mean-square error in a change, were: density 3% low and 4% (32 cases, and 1 with no value); Young's modulus 14% low and 20% (32 cases); index 7% high and 11% (18 cases); dielectric constant κ 4% high and 24% (8 cases, and 2 with no value); Tauc gap 22% low and 29% (27 cases). Over amorphous materials of all sorts, they were 1% high and 2% for 50 bond lengths, and 1% high and 13% for 53 coordination numbers. Between like materials the Tauc gap did no better than predicting no change. There were too few cases to judge dielectric constant κ. No formation energy or thermal conductivity was compared.", "properties": {"density": {"bar": "met", "least_change_taken_as_resolved": "10%"}, "Young's modulus": {"bar": "missed, with an error in a change of 20%, against a bar of 13% and 44% for predicting no change", "least_change_taken_as_resolved": "22%"}, "refractive index": {"bar": "missed, with an error in a change of 11%, against a bar of 3.5% and 22% for predicting no change", "least_change_taken_as_resolved": "13%"}, "mean bond length": {"bar": "missed, with an error in a change of 2.7% among films, against a bar of 2% and 22% for predicting no change", "least_change_taken_as_resolved": "4%"}, "mean coordination number": {"bar": "missed, with an error in a change of 13% (15% among films), against a bar of 10% and 69% for predicting no change", "least_change_taken_as_resolved": "17%"}}, "failed": {"Tauc gap, between like materials": "an error in a change of 29%, against a bar of 9% and 24% for predicting no change"}}, "atoms_in_the_cell": {"Ge": 42, "Te": 58}, "density_g_per_cm3": 5.578, "youngs_modulus_gpa": 31.06, "mean_coordination": 2.78, "mean_bond_length_angstrom": 2.713, "formation_energy_ev_per_atom": 0.036, "refractive_index": 4.804, "bulk_modulus_gpa": 20.634, "shear_modulus_gpa": 12.433, "hse06_gap_between_levels_at_gamma_ev": 0.336, "failures": ["It gave no response to a field. Its gap in r²SCAN is under 0.25 eV, which is too narrow for a finite field."], "structure_from_the_learned_potential": {"cubic_cell_side_angstrom": 14.562, "positions_angstrom": {"Ge": [[7.709, 11.453, 2.875], [12.275, 3.757, 9.481], [10.494, 11.214, 9.772], [14.334, 10.606, 5.429], [13.883, 10.527, 11.977], [1.241, 8.13, 2.72], [10.003, 2.185, 1.762], [1.16, 4.974, 9.521], [13.804, 13.08, 5.575], [2.742, 8.991, 13.875], [8.805, 6.255, 5.943], [7.33, 12.426, 6.914], [7.311, 1.674, 9.238], [10.94, 11.314, 5.917], [11.97, 7.709, 12.409], [2.858, 10.164, 10.336], [10.788, 0.211, 7.575], [10.534, 11.321, 13.34], [4.299, 9.526, 8.281], [3.893, 3.25, 7.863], [2.884, 5.656, 0.138], [4.041, 13.849, 9.261], [0.14, 1.755, 3.71], [1.48, 2.141, 0.263], [0.762, 7.548, 6.812], [9.421, 4.627, 2.473], [5.02, 3.184, 1.893], [3.83, 6.398, 10.871], [10.639, 4.573, 13.231], [12.428, 7.604, 4.046], [4.224, 13.054, 12.989], [3.231, 0.092, 5.262], [8.053, 8.021, 4.414], [0.317, 1.716, 7.39], [6.95, 5.7, 9.006], [9.957, 4.211, 8.935], [7.851, 1.344, 0.782], [9.699, 8.099, 0.758], [3.003, 11.613, 2.216], [11.025, 0.423, 3.31], [1.775, 13.071, 12.974], [10.27, 0.778, 11.481]], "Te": [[2.144, 9.704, 5.965], [10.696, 4.887, 4.852], [5.209, 0.684, 7.24], [4.648, 10.585, 12.288], [9.413, 13.76, 5.008], [14.303, 3.374, 1.761], [2.913, 6.126, 7.772], [9.769, 9.75, 3.542], [11.393, 5.942, 1.118], [9.243, 7.412, 12.489], [3.774, 8.983, 2.192], [1.434, 8.255, 11.361], [5.219, 3.887, 10.137], [4.817, 6.863, 13.494], [8.64, 10.172, 11.903], [8.977, 10.272, 7.468], [8.894, 13.912, 9.419], [7.324, 6.866, 2.149], [12.379, 9.127, 10.143], [12.444, 12.542, 7.998], [5.803, 8.572, 5.648], [5.23, 12.418, 0.782], [12.507, 1.656, 5.13], [8.83, 2.681, 7.19], [7.906, 14.164, 13.334], [3.537, 5.153, 2.581], [5.274, 0.405, 11.574], [8.822, 3.296, 11.121], [2.061, 2.612, 5.298], [0.203, 0.544, 13.192], [13.785, 4.651, 7.592], [0.658, 7.064, 0.332], [12.569, 1.214, 9.703], [6.461, 0.201, 2.751], [12.054, 12.81, 11.929], [3.483, 1.055, 1.554], [5.792, 11.709, 9.031], [12.55, 8.908, 6.482], [5.755, 11.342, 4.895], [12.876, 5.017, 11.697], [1.445, 13.626, 7.042], [12.528, 13.46, 1.789], [0.594, 13.887, 2.887], [12.06, 9.615, 14.482], [1.958, 2.264, 9.466], [6.299, 5.507, 6.348], [1.113, 12.244, 10.546], [2.389, 3.771, 13.049], [5.899, 7.997, 10.015], [1.098, 11.292, 0.159], [6.62, 9.529, 1.148], [6.608, 3.46, 14.399], [0.321, 6.267, 4.399], [9.814, 6.801, 8.313], [6.501, 2.722, 4.002], [11.392, 2.129, 14.105], [13.853, 9.91, 2.913], [9.566, 12.741, 0.736]]}}, "structure_relaxed_by_dft": {"cubic_cell_side_angstrom": 14.599, "positions_angstrom": {"Ge": [[7.674, 11.5, 2.897], [12.341, 3.687, 9.565], [10.484, 11.198, 9.835], [14.372, 10.726, 5.389], [13.938, 10.516, 11.937], [1.271, 8.162, 2.797], [9.917, 2.193, 1.839], [1.196, 5.068, 9.541], [13.794, 13.217, 5.642], [2.708, 9.037, 13.848], [8.892, 6.263, 5.95], [7.398, 12.41, 6.942], [7.343, 1.676, 9.389], [10.906, 11.274, 5.971], [12.134, 7.616, 12.43], [2.787, 10.212, 10.262], [10.8, 0.166, 7.64], [10.559, 11.312, 13.33], [4.325, 9.533, 8.245], [3.881, 3.206, 7.895], [2.936, 5.758, 0.164], [4.028, 13.831, 9.275], [0.172, 1.816, 3.794], [1.495, 2.178, 0.288], [0.755, 7.633, 6.767], [9.472, 4.648, 2.485], [4.991, 3.184, 1.959], [3.763, 6.431, 10.874], [10.702, 4.594, 13.299], [12.402, 7.666, 4.016], [4.175, 13.137, 12.935], [3.216, 0.16, 5.322], [8.09, 7.998, 4.377], [0.286, 1.756, 7.462], [6.979, 5.698, 9.021], [10.016, 4.186, 9.041], [7.814, 1.373, 0.771], [9.769, 8.042, 0.677], [3.045, 11.703, 2.123], [11.024, 0.485, 3.401], [1.72, 13.169, 12.966], [10.343, 0.669, 11.563]], "Te": [[2.138, 9.764, 5.95], [10.723, 4.774, 4.861], [5.192, 0.722, 7.303], [4.571, 10.654, 12.199], [9.321, 13.871, 5.053], [14.312, 3.373, 1.79], [2.868, 6.25, 7.699], [9.75, 9.851, 3.598], [11.485, 5.913, 1.092], [9.361, 7.294, 12.549], [3.913, 9.068, 2.156], [1.38, 8.268, 11.344], [5.248, 3.914, 10.133], [4.837, 6.923, 13.428], [8.641, 10.119, 11.939], [8.983, 10.25, 7.56], [8.913, 13.956, 9.506], [7.482, 6.755, 2.09], [12.389, 9.115, 10.152], [12.416, 12.524, 8.042], [5.843, 8.507, 5.664], [5.251, 12.511, 0.631], [12.543, 1.787, 5.176], [8.871, 2.651, 7.284], [8.065, 14.246, 13.327], [3.553, 5.212, 2.62], [5.276, 0.41, 11.504], [8.815, 3.286, 11.206], [2.099, 2.711, 5.379], [0.219, 0.666, 13.154], [13.784, 4.746, 7.7], [0.677, 7.121, 0.369], [12.681, 1.114, 9.584], [6.494, 0.095, 2.714], [12.123, 12.829, 11.944], [3.464, 1.029, 1.626], [5.831, 11.744, 9.044], [12.58, 9.023, 6.48], [5.794, 11.305, 4.972], [13.067, 4.632, 11.876], [1.399, 13.738, 7.128], [12.572, 13.626, 1.791], [0.559, 13.939, 2.993], [12.157, 9.6, 14.397], [1.907, 2.348, 9.546], [6.376, 5.432, 6.348], [1.09, 12.35, 10.507], [2.427, 3.838, 13.139], [5.876, 8.028, 10.029], [1.097, 11.354, 0.134], [6.647, 9.542, 1.156], [6.501, 3.438, 14.401], [0.203, 6.26, 4.409], [9.97, 6.751, 8.304], [6.547, 2.641, 4.0], [11.337, 2.173, 14.232], [13.842, 9.918, 2.904], [9.635, 12.795, 0.681]]}}, "run_times": ["melt and quench on a learned NEP in LAMMPS, and an anneal on PET-MAD-S 1.6, 6 runs (100 atoms): 656 to 902 s each on 4 vCPUs (Intel Xeon).", "r²SCAN+rVV10 relaxation in VASP, 6 runs (100 atoms): 395 to 958 s each on 16 vCPUs (AMD EPYC, Intel Xeon).", "r²SCAN response to a field in VASP (100 atoms): 2,610 s on 16 vCPUs (AMD EPYC).", "r²SCAN+rVV10 force constants in VASP (100 atoms): 658 s on 16 vCPUs (Intel Xeon).", "r²SCAN+rVV10 elastic constants in VASP, 6 runs (100 atoms): 773 to 1,177 s each on 16 vCPUs (AMD EPYC, Intel Xeon).", "HSE06 levels in VASP, 4 runs (100 atoms): 123 to 243 s each on 16 vCPUs (AMD EPYC, Intel Xeon).", "r²SCAN optical spectrum in VASP, 4 runs (100 atoms): 327 to 457 s each on 16 vCPUs (AMD EPYC, Intel Xeon).", "r²SCAN response to a field in VASP, with no result, 3 runs: 69 to 143 s each on 16 vCPUs (AMD EPYC, Intel Xeon)."]}